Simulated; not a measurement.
{"formula": "Ni2RuIrAl4", "space_group": "R-3m", "property": "Mössbauer parameters", "of": {"nucleus": "99Ru"}, "method": {"name": "r²SCAN", "program": "dft", "known_error": "In our tests its isomer shifts missed 11 measured ones by 0.06 mm/s on average, of a range of 1.9."}, "notes": ["The parameters are for atoms at rest. Velocities are for the γ ray of 89.4 keV. The coupling is eQVzz, for the excited level's tabulated quadrupole moment Q of +231 mb (Stone, IAEA, INDC(NDS)-0833, 2021).", "The hyperfine field rests on the calculated magnetic order, leaves out its orbital and dipolar parts, which can be as large, and isn't given as a value. In our tests on two oxides, with parallel spins, it was 0.9 and 2.9 times the measured one.", "The isomer shift is against Ru metal, from the density at the nucleus by a straight line that is fitted to the measured shifts of 11 sites. Four of those are complex ions, which we calculated in salts of our own choice. We haven't compared this nucleus's calculated couplings with measured ones.", "Spin–orbit coupling is left out, which can move the gradients at and beside Ir. In our tests it moved some heavy elements' by next to nothing, and Bi's in Bi₂Se₃ by over half.", "The gradients are those of the magnetic state, whose order, uneven filling of the orbitals or slight distortion can give a site a gradient or an asymmetry that the structure's symmetry forbids."], "caution": "The crystal's structure or ground state is in some doubt; see the notes after the results.", "structure": {"cell": {"a": 4.151, "c": 20.357}, "sites": [["Ni", "6c", 0, 0, 0.2498], ["Ru", "3a", 0, 0, 0], ["Ir", "3b", 0, 0, 0.5], ["Al", "6c", 0, 0, 0.124], ["Al", "6c", 0, 0, 0.3742]], "relaxed_in": "r²SCAN", "starting_structure": "a calculated one from the Alexandria database"}, "values": {"sites": {"Ru": {"isomer_shift_mm_per_s": -0.28, "quadrupole_coupling_mm_per_s": -0.11, "Vzz_1e21_V_per_m2": -1.37, "asymmetry": 0, "Vzz_axis": "along c (towards a neighbouring Al)", "contact_hyperfine_field_T": null}}}, "ground_state": {"method": "r²SCAN", "program": "dft", "energy_above_hull_meV_per_atom": 58, "magnetic_order": "ferromagnetic", "kind_of_order_is_decided_in_this_method": false}, "notes_on_the_results": {"notes": ["At Ru the calculation gives a contact hyperfine field of +17.8 T, counted as positive along the crystal's net spin moment.", "By Löwdin's projections, Ru's d orbitals hold 7.79 electrons, and dxy + dx²−y² − (dxz + dyz)/2 − dz² is −0.01, with z along the axis of Vzz. These counts move charge from anions to cations, so they compare only between sites with like neighbours, and to about 0.03 electron. A positive imbalance makes Vzz more positive, but uneven p orbitals, which aren't counted, often outweigh it.", "The remaining notes are on the crystal's structure and ground state.", "The magnetic order is undecided, since the lowest states are too close to rank with confidence. DFT often gives a metal weak moments that the real one lacks, so this one's may not be real."]}, "run_times": {"this_property": ["r²SCAN single point with electric field gradients, 2 runs (8 atoms, spin-polarised): 36 s (2,048 k-points) and 60 s (4,000 k-points) on 16 vCPUs (AMD EPYC).", "r²SCAN single point (8 atoms, 864 k-points, spin-polarised): 52 s on 4 vCPUs (AMD EPYC).", "Together these used 29 vCPU-minutes."]}}